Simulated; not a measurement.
{"formula": "Cs2LiIrF6", "space_group": "Fm-3m", "property": "spin–orbit splittings at the band edges", "method": {"name": "r²SCAN with spin–orbit coupling", "program": "dft", "known_error": "In our tests on 11 semiconductors with no atom heavier than tellurium, r²SCAN's split-off energies were typically 5% under the measured ones (in Carrier and Wei, arXiv:cond-mat/0403409), while its gaps are usually too narrow, and its spin splittings have had only one test against measurement (Sakano et al., arXiv:1205.3005)."}, "notes": ["The bands, and so the gap, were made self-consistent with spin–orbit coupling, with no atom moved.", "The crystal has an inversion, which with time reversal keeps every level twofold, so no band's spins are split.", "The remaining notes are on the crystal's structure and ground state.", "In our tests on compounds of Rh, Ir, Pd, Pt or Au with oxygen or a halogen, the gap in r²SCAN was typically 30 to 50% narrower than HSE06's, which may itself be too wide.", "With spin–orbit coupling a gap in r²SCAN is usually too narrow, so it needn't be nearer the real one than the gap without."], "values": {"r²SCAN_gap_without_the_coupling_eV": 2.77, "r²SCAN_gap_with_the_coupling_eV": 2.48, "valence_top_at": "X", "conduction_bottom_at": "X", "valence_split_off_energy_eV": 0.75, "valence_spin_splitting_meV": 0, "valence_spin_splitting_coefficient_α_eV_Å": 0, "conduction_spin_splitting_meV": 0, "conduction_spin_splitting_coefficient_α_eV_Å": 0}, "structure": {"cell": {"a": 8.572}, "sites": [["Cs", "8c", 0.25, 0.25, 0.25], ["Li", "4a", 0, 0, 0], ["Ir", "4b", 0.5, 0.5, 0.5], ["F", "24e", 0.2621, 0, 0]], "relaxed_in": "r²SCAN", "starting_structure": "a calculated one from the Open Quantum Materials Database"}, "ground_state": {"method": "r²SCAN", "program": "dft", "energy_above_hull_meV_per_atom": 56, "magnetic_order": "none"}, "notes_on_the_results": {"notes": ["Without the coupling, the valence edge at X has three levels within 197 meV. With it, the second pair of levels there lies 700 meV lower than the first, and the third 829 meV lower. That fits one threefold level which the crystal field has split, with a split-off energy of 749 meV, though the levels' orbitals weren't examined. The coupling has the reverse of its sign in p orbitals, so papers often give this energy a minus sign.", "Without the coupling, the conduction edge isn't a threefold level that lies clear of the other bands, so it gets no split-off energy."]}, "run_times": {"this_property": ["r²SCAN+SOC single point with band energies (10 atoms, 4×4×4 k-mesh, with a search for the band edges over many further k-points): 9 s on 16 vCPUs (Intel Xeon)."]}}